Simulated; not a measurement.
{"formula": "Sr2CaIrO6", "space_group": "I4/m", "property": "Bader charges", "method": {"name": "r²SCAN, with Bader's analysis of the density", "program": "our DFT code", "known_error": "In our tests on over 100 crystals, our DFT code's and VASP's mean charges of an element differed by 0.01 e in the median, and by about 0.3 e at most, in perchlorates, where our DFT code's match a calculation with all the electrons."}, "notes": ["A Bader charge is not an oxidation state: in a salt it's usually smaller, and in an alloy it also counts how the atoms share the space.", "Our own script averages the atoms' charges, and gives any maximum of the density on a bond between two like atoms of a non-metal or metalloid to those atoms.", "The values leave out spin–orbit coupling.", "The remaining notes are on the crystal's structure and ground state.", "The magnetic orders were compared without spin–orbit coupling, which is strong on Ir, and can change which is lowest.", "r²SCAN can choose the wrong magnetic order, or give one to a crystal that really has none."], "caution": "The crystal's structure or ground state is in some doubt; see the notes after the results.", "structure": {"cell": {"a": 5.744, "c": 8.324}, "sites": [["Sr", "4d", 0, 0.5, 0.25], ["Ca", "2a", 0, 0, 0], ["Ir", "2b", 0, 0, 0.5], ["O", "4e", 0, 0, 0.2684], ["O", "8h", 0.2105, 0.3319, 0]], "relaxed_in": "r²SCAN", "starting_structure": "a calculated one from the Open Quantum Materials Database"}, "values": {"mean_charges_e": {"Sr": 1.64, "Ca": 1.56, "Ir": 2.31, "O": -1.19}, "mean_basin_volumes_Å3": {"Sr": 17.0, "Ca": 10.6, "Ir": 10.3, "O": 13.7}}, "ground_state": {"method": "r²SCAN", "program": "our DFT code", "energy_above_hull_meV_per_atom": 13, "magnetic_order": "antiferromagnetic"}, "notes_on_the_results": {"notes": ["The remaining notes are on the crystal's structure and ground state.", "The crystal lies 13 meV per atom above another structure of this formula, one from the Materials Project in space group P2_1/c.", "Without a U, the gap in r²SCAN of a compound with moments on an open d shell can be several times too narrow."]}, "run_times": {"this_property": ["Our DFT code, r²SCAN single point with Bader charges (20 atoms, 150 k-points, spin-polarised): 24 s on 16 vCPUs (AMD EPYC)."]}}